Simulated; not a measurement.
{"formula": "SrAl2Si2O8", "space_group": "C2/c", "property": "infrared spectrum", "method": {"name": "r²SCAN, from the harmonic vibrations at Γ and the Born charges", "program": "dft", "known_error": "In our tests of r²SCAN on 200 measured infrared and Raman lines of 41 crystals, half of the frequencies were within 1.6% and nine in ten within 7%, soft ones worst, but no intensity was compared with a measurement."}, "notes": ["By symmetry, the optical modes are 39Ag + 39Bg, seen in Raman spectra alone; and 38Au + 37Bu, seen in infrared spectra alone.", "Only a few kinds of bond are examined in naming a mode's motion, so it may also stretch others.", "The lines are at their harmonic, transverse frequencies. Stability away from Γ wasn't calculated. Intensities are areas, averaged over directions and for a mole of the formula as it's written. A relative one has the largest as 100, and is null where symmetry forbids the line. Brackets give the direction of the field that is absorbed. Only the main shares of the kinetic energy are given.", "The remaining notes are on the crystal's structure and ground state.", "A real form can lie above another if it is made at high pressure or temperature. DFT can also misrank two forms, as r²SCAN puts rutile above anatase, and hcp Co above bcc.", "The gap in r²SCAN is typically 20 to 30% too narrow, by our tests."], "caution": "Some of these results are doubtful; see the notes after them.", "values": {"infrared_active_lines": 75, "strongest_line_cm-1": 935, "its_intensity_km_per_mol": 1553, "total_intensity_km_per_mol": 8492, "highest_polar_longitudinal_frequency_cm-1": 1139, "lines": [{"frequency_cm-1": 32, "symmetry": "Bu (⊥ b)", "relative_intensity": 0, "raman_active": false, "kinetic_energy": "Sr 50%, O 32%"}, {"frequency_cm-1": 59, "symmetry": "Ag", "relative_intensity": null, "raman_active": true, "kinetic_energy": "Sr 82%, O 15%"}, {"frequency_cm-1": 61, "symmetry": "Bg", "relative_intensity": null, "raman_active": true, "kinetic_energy": "O 56%, Sr 23%"}, {"frequency_cm-1": 77, "symmetry": "Ag", "relative_intensity": null, "raman_active": true, "kinetic_energy": "Sr 82%"}, {"frequency_cm-1": 78, "symmetry": "Bg", "relative_intensity": null, "raman_active": true, "kinetic_energy": "Sr 63%, O 28%"}, {"frequency_cm-1": 79, "symmetry": "Bg", "relative_intensity": null, "raman_active": true, "kinetic_energy": "Sr 59%, O 33%"}, {"frequency_cm-1": 82, "symmetry": "Au (∥ b)", "relative_intensity": 0, "raman_active": false, "kinetic_energy": "O 58%"}, {"frequency_cm-1": 85, "symmetry": "Bu (⊥ b)", "relative_intensity": 6, "raman_active": false, "kinetic_energy": "Sr 66%, O 22%"}, {"frequency_cm-1": 85, "symmetry": "Au (∥ b)", "relative_intensity": 0, "raman_active": false, "kinetic_energy": "Sr 85%"}, {"frequency_cm-1": 86, "symmetry": "Ag", "relative_intensity": null, "raman_active": true, "kinetic_energy": "O 82%"}, {"frequency_cm-1": 91, "symmetry": "Au (∥ b)", "relative_intensity": 0, "raman_active": false, "kinetic_energy": "O 80%"}, {"frequency_cm-1": 100, "symmetry": "Bg", "relative_intensity": null, "raman_active": true, "kinetic_energy": "Sr 47%, O 42%"}, {"frequency_cm-1": 112, "symmetry": "Ag", "relative_intensity": null, "raman_active": true, "kinetic_energy": "O 72%, Sr 17%"}, {"frequency_cm-1": 118, "symmetry": "Bg", "relative_intensity": null, "raman_active": true, "kinetic_energy": "O 43%, Sr 37%"}, {"frequency_cm-1": 118, "symmetry": "Au (∥ b)", "relative_intensity": 3, "raman_active": false, "kinetic_energy": "O 49%, Sr 40%"}, {"frequency_cm-1": 118, "symmetry": "Au (∥ b)", "relative_intensity": 2, "raman_active": false, "kinetic_energy": "O 47%, Sr 44%"}, {"frequency_cm-1": 124, "symmetry": "Bu (⊥ b)", "relative_intensity": 0, "raman_active": false, "kinetic_energy": "O 45%, Sr 25%, Al 15%"}, {"frequency_cm-1": 128, "symmetry": "Ag", "relative_intensity": null, "raman_active": true, "kinetic_energy": "O 77%"}, {"frequency_cm-1": 134, "symmetry": "Ag", "relative_intensity": null, "raman_active": true, "kinetic_energy": "O 62%, Sr 28%"}, {"frequency_cm-1": 135, "symmetry": "Au (∥ b)", "relative_intensity": 0, "raman_active": false, "kinetic_energy": "Sr 50%, O 32%"}, {"frequency_cm-1": 138, "symmetry": "Bg", "relative_intensity": null, "raman_active": true, "kinetic_energy": "O 71%, Sr 21%"}, {"frequency_cm-1": 145, "symmetry": "Bu (⊥ b)", "relative_intensity": 0, "raman_active": false, "kinetic_energy": "O 51%, Sr 20%, Si 16%"}, {"frequency_cm-1": 146, "symmetry": "Bg", "relative_intensity": null, "raman_active": true, "kinetic_energy": "O 76%"}, {"frequency_cm-1": 149, "symmetry": "Ag", "relative_intensity": null, "raman_active": true, "kinetic_energy": "O 53%, Sr 23%"}, {"frequency_cm-1": 152, "symmetry": "Bu (⊥ b)", "relative_intensity": 5, "raman_active": false, "kinetic_energy": "O 47%, Sr 39%"}, {"frequency_cm-1": 157, "symmetry": "Au (∥ b)", "relative_intensity": 0, "raman_active": false, "kinetic_energy": "O 79%"}, {"frequency_cm-1": 158, "symmetry": "Bg", "relative_intensity": null, "raman_active": true, "kinetic_energy": "O 60%, Si 24%"}, {"frequency_cm-1": 162, "symmetry": "Ag", "relative_intensity": null, "raman_active": true, "kinetic_energy": "O 50%, Sr 35%"}, {"frequency_cm-1": 170, "symmetry": "Au (∥ b)", "relative_intensity": 0, "raman_active": false, "kinetic_energy": "O 87%"}, {"frequency_cm-1": 174, "symmetry": "Ag", "relative_intensity": null, "raman_active": true, "kinetic_energy": "O 69%"}, {"frequency_cm-1": 176, "symmetry": "Bu (⊥ b)", "relative_intensity": 3, "raman_active": false, "kinetic_energy": "O 53%, Sr 31%"}, {"frequency_cm-1": 181, "symmetry": "Bg", "relative_intensity": null, "raman_active": true, "kinetic_energy": "O 60%, Al 18%"}, {"frequency_cm-1": 183, "symmetry": "Bu (⊥ b)", "relative_intensity": 0, "raman_active": false, "kinetic_energy": "O 72%, Si 17%"}, {"frequency_cm-1": 201, "symmetry": "Bg", "relative_intensity": null, "raman_active": true, "kinetic_energy": "O 52%, Si 23%, Al 23%"}, {"frequency_cm-1": 201, "symmetry": "Ag", "relative_intensity": null, "raman_active": true, "kinetic_energy": "O 58%, Al 19%"}, {"frequency_cm-1": 203, "symmetry": "Au (∥ b)", "relative_intensity": 0, "raman_active": false, "kinetic_energy": "O 69%, Si 18%"}, {"frequency_cm-1": 207, "symmetry": "Au (∥ b)", "relative_intensity": 0, "raman_active": false, "kinetic_energy": "O 64%, Al 17%, Si 16%"}, {"frequency_cm-1": 214, "symmetry": "Bu (⊥ b)", "relative_intensity": 0, "raman_active": false, "kinetic_energy": "O 87%"}, {"frequency_cm-1": 220, "symmetry": "Bg", "relative_intensity": null, "raman_active": true, "kinetic_energy": "O 58%, Si 19%, Sr 17%"}, {"frequency_cm-1": 224, "symmetry": "Au (∥ b)", "relative_intensity": 0, "raman_active": false, "kinetic_energy": "O 60%, Si 19%, Al 16%"}, {"frequency_cm-1": 225, "symmetry": "Ag", "relative_intensity": null, "raman_active": true, "kinetic_energy": "O 64%, Al 21%, Si 15%"}, {"frequency_cm-1": 229, "symmetry": "Bu (⊥ b)", "relative_intensity": 1, "raman_active": false, "kinetic_energy": "O 86%"}, {"frequency_cm-1": 244, "symmetry": "Ag", "relative_intensity": null, "raman_active": true, "kinetic_energy": "O 38%, Si 32%, Al 30%"}, {"frequency_cm-1": 249, "symmetry": "Ag", "relative_intensity": null, "raman_active": true, "kinetic_energy": "O 55%, Si 25%, Al 20%"}, {"frequency_cm-1": 250, "symmetry": "Bg", "relative_intensity": null, "raman_active": true, "kinetic_energy": "O 63%, Al 20%"}, {"frequency_cm-1": 250, "symmetry": "Bu (⊥ b)", "relative_intensity": 0, "raman_active": false, "kinetic_energy": "O 86%"}, {"frequency_cm-1": 253, "symmetry": "Bg", "relative_intensity": null, "raman_active": true, "kinetic_energy": "O 77%"}, {"frequency_cm-1": 263, "symmetry": "Bu (⊥ b)", "relative_intensity": 0, "raman_active": false, "kinetic_energy": "O 81%"}, {"frequency_cm-1": 269, "symmetry": "Ag", "relative_intensity": null, "raman_active": true, "kinetic_energy": "O 68%"}, {"frequency_cm-1": 270, "symmetry": "Au (∥ b)", "relative_intensity": 0, "raman_active": false, "kinetic_energy": "O 76%, Al 17%"}, {"frequency_cm-1": 290, "symmetry": "Bg", "relative_intensity": null, "raman_active": true, "kinetic_energy": "O 85%"}, {"frequency_cm-1": 292, "symmetry": "Au (∥ b)", "relative_intensity": 4, "raman_active": false, "kinetic_energy": "O 62%, Si 25%"}, {"frequency_cm-1": 298, "symmetry": "Bu (⊥ b)", "relative_intensity": 0, "raman_active": false, "kinetic_energy": "O 83%"}, {"frequency_cm-1": 298, "symmetry": "Bg", "relative_intensity": null, "raman_active": true, "kinetic_energy": "O 81%"}, {"frequency_cm-1": 301, "symmetry": "Bu (⊥ b)", "relative_intensity": 2, "raman_active": false, "kinetic_energy": "O 85%"}, {"frequency_cm-1": 310, "symmetry": "Ag", "relative_intensity": null, "raman_active": true, "kinetic_energy": "O 75%, Al 18%"}, {"frequency_cm-1": 323, "symmetry": "Bg", "relative_intensity": null, "raman_active": true, "kinetic_energy": "O 75%, Al 18%"}, {"frequency_cm-1": 326, "symmetry": "Ag", "relative_intensity": null, "raman_active": true, "kinetic_energy": "O 81%"}, {"frequency_cm-1": 329, "symmetry": "Au (∥ b)", "relative_intensity": 0, "raman_active": false, "kinetic_energy": "O 88%"}, {"frequency_cm-1": 329, "symmetry": "Bu (⊥ b)", "relative_intensity": 1, "raman_active": false, "kinetic_energy": "O 98%"}, {"frequency_cm-1": 341, "symmetry": "Bu (⊥ b)", "relative_intensity": 4, "raman_active": false, "kinetic_energy": "O 62%, Al 31%"}, {"frequency_cm-1": 348, "symmetry": "Au (∥ b)", "relative_intensity": 5, "raman_active": false, "kinetic_energy": "O 60%, Al 35%"}, {"frequency_cm-1": 359, "symmetry": "Bg", "relative_intensity": null, "raman_active": true, "kinetic_energy": "O 79%, Al 15%"}, {"frequency_cm-1": 362, "symmetry": "Ag", "relative_intensity": null, "raman_active": true, "kinetic_energy": "O 85%"}, {"frequency_cm-1": 362, "symmetry": "Bg", "relative_intensity": null, "raman_active": true, "kinetic_energy": "O 75%, Al 18%"}, {"frequency_cm-1": 366, "symmetry": "Au (∥ b)", "relative_intensity": 6, "raman_active": false, "kinetic_energy": "O 72%, Al 20%"}, {"frequency_cm-1": 374, "symmetry": "Bu (⊥ b)", "relative_intensity": 20, "raman_active": false, "kinetic_energy": "O 66%, Al 27%"}, {"frequency_cm-1": 380, "symmetry": "Au (∥ b)", "relative_intensity": 0, "raman_active": false, "kinetic_energy": "O 79%"}, {"frequency_cm-1": 384, "symmetry": "Bg", "relative_intensity": null, "raman_active": true, "kinetic_energy": "O 64%, Al 29%"}, {"frequency_cm-1": 386, "symmetry": "Bu (⊥ b)", "relative_intensity": 7, "raman_active": false, "kinetic_energy": "O 64%, Al 26%"}, {"frequency_cm-1": 386, "symmetry": "Au (∥ b)", "relative_intensity": 8, "raman_active": false, "kinetic_energy": "O 61%, Al 25%"}, {"frequency_cm-1": 394, "symmetry": "Ag", "relative_intensity": null, "raman_active": true, "kinetic_energy": "O 57%, Al 31%"}, {"frequency_cm-1": 396, "symmetry": "Bu (⊥ b)", "relative_intensity": 1, "raman_active": false, "kinetic_energy": "O 67%, Al 25%"}, {"frequency_cm-1": 397, "symmetry": "Ag", "relative_intensity": null, "raman_active": true, "kinetic_energy": "O 62%, Al 25%"}, {"frequency_cm-1": 404, "symmetry": "Ag", "relative_intensity": null, "raman_active": true, "kinetic_energy": "O 76%, Al 18%"}, {"frequency_cm-1": 406, "symmetry": "Bu (⊥ b)", "relative_intensity": 0, "raman_active": false, "kinetic_energy": "O 67%, Al 18%"}, {"frequency_cm-1": 407, "symmetry": "Bg", "relative_intensity": null, "raman_active": true, "kinetic_energy": "O 61%, Al 23%, Si 17%"}, {"frequency_cm-1": 423, "symmetry": "Au (∥ b)", "relative_intensity": 0, "raman_active": false, "kinetic_energy": "O 61%, Al 28%"}, {"frequency_cm-1": 425, "symmetry": "Ag", "relative_intensity": null, "raman_active": true, "kinetic_energy": "O 60%, Al 30%"}, {"frequency_cm-1": 440, "symmetry": "Bg", "relative_intensity": null, "raman_active": true, "kinetic_energy": "O 80%, Si 16%"}, {"frequency_cm-1": 449, "symmetry": "Au (∥ b)", "relative_intensity": 1, "raman_active": false, "kinetic_energy": "O 59%, Si 23%, Al 18%"}, {"frequency_cm-1": 457, "symmetry": "Au (∥ b)", "relative_intensity": 0, "raman_active": false, "kinetic_energy": "O 91%"}, {"frequency_cm-1": 457, "symmetry": "Bu (⊥ b)", "relative_intensity": 2, "raman_active": false, "kinetic_energy": "O 75%"}, {"frequency_cm-1": 460, "symmetry": "Ag", "relative_intensity": null, "raman_active": true, "kinetic_energy": "O 89%"}, {"frequency_cm-1": 462, "symmetry": "Bg", "relative_intensity": null, "raman_active": true, "kinetic_energy": "O 71%, Al 23%"}, {"frequency_cm-1": 471, "symmetry": "Au (∥ b)", "relative_intensity": 0, "raman_active": false, "kinetic_energy": "O 86%"}, {"frequency_cm-1": 475, "symmetry": "Bu (⊥ b)", "relative_intensity": 4, "raman_active": false, "kinetic_energy": "O 74%, Si 21%"}, {"frequency_cm-1": 476, "symmetry": "Ag", "relative_intensity": null, "raman_active": true, "kinetic_energy": "O 67%, Si 20%"}, {"frequency_cm-1": 504, "symmetry": "Ag", "relative_intensity": null, "raman_active": true, "kinetic_energy": "O 87%"}, {"frequency_cm-1": 507, "symmetry": "Bg", "relative_intensity": null, "raman_active": true, "kinetic_energy": "O 86%"}, {"frequency_cm-1": 511, "symmetry": "Au (∥ b)", "relative_intensity": 6, "raman_active": false, "kinetic_energy": "O 68%, Si 18%"}, {"frequency_cm-1": 530, "symmetry": "Ag", "relative_intensity": null, "raman_active": true, "kinetic_energy": "O 84%"}, {"frequency_cm-1": 533, "symmetry": "Bu (⊥ b)", "relative_intensity": 2, "raman_active": false, "kinetic_energy": "O 61%, Si 21%, Al 18%"}, {"frequency_cm-1": 533, "symmetry": "Bg", "relative_intensity": null, "raman_active": true, "kinetic_energy": "O 66%, Al 21%"}, {"frequency_cm-1": 535, "symmetry": "Au (∥ b)", "relative_intensity": 9, "raman_active": false, "kinetic_energy": "O 55%, Al 23%, Si 22%"}, {"frequency_cm-1": 548, "symmetry": "Bg", "relative_intensity": null, "raman_active": true, "kinetic_energy": "O 49%, Al 33%, Si 18%"}, {"frequency_cm-1": 557, "symmetry": "Bu (⊥ b)", "relative_intensity": 41, "raman_active": false, "kinetic_energy": "O 56%, Al 38%"}, {"frequency_cm-1": 565, "symmetry": "Au (∥ b)", "relative_intensity": 0, "raman_active": false, "kinetic_energy": "O 36%, Al 36%, Si 28%"}, {"frequency_cm-1": 585, "symmetry": "Bg", "relative_intensity": null, "raman_active": true, "kinetic_energy": "O 51%, Al 27%, Si 22%"}, {"frequency_cm-1": 601, "symmetry": "Bu (⊥ b)", "relative_intensity": 15, "raman_active": false, "kinetic_energy": "Al 44%, O 33%, Si 23%"}, {"frequency_cm-1": 603, "symmetry": "Ag", "relative_intensity": null, "raman_active": true, "kinetic_energy": "O 37%, Al 33%, Si 29%"}, {"frequency_cm-1": 615, "symmetry": "Bg", "relative_intensity": null, "raman_active": true, "kinetic_energy": "O 36%, Al 33%, Si 31%"}, {"frequency_cm-1": 618, "symmetry": "Bu (⊥ b)", "relative_intensity": 9, "raman_active": false, "kinetic_energy": "O 47%, Si 36%, Al 17%"}, {"frequency_cm-1": 624, "symmetry": "Bu (⊥ b)", "relative_intensity": 1, "raman_active": false, "kinetic_energy": "Si 39%, Al 36%, O 25%"}, {"frequency_cm-1": 649, "symmetry": "Bg", "relative_intensity": null, "raman_active": true, "kinetic_energy": "Al 39%, Si 36%, O 25%"}, {"frequency_cm-1": 673, "symmetry": "Au (∥ b)", "relative_intensity": 4, "raman_active": false, "kinetic_energy": "Al 42%, O 33%, Si 25%"}, {"frequency_cm-1": 686, "symmetry": "Au (∥ b)", "relative_intensity": 6, "raman_active": false, "kinetic_energy": "O 39%, Al 39%, Si 22%"}, {"frequency_cm-1": 687, "symmetry": "Bu (⊥ b)", "relative_intensity": 5, "raman_active": false, "kinetic_energy": "Al 43%, O 32%, Si 25%"}, {"frequency_cm-1": 692, "symmetry": "Ag", "relative_intensity": null, "raman_active": true, "kinetic_energy": "Al 47%, O 27%, Si 26%"}, {"frequency_cm-1": 700, "symmetry": "Ag", "relative_intensity": null, "raman_active": true, "kinetic_energy": "Al 42%, Si 29%, O 29%"}, {"frequency_cm-1": 700, "symmetry": "Au (∥ b)", "relative_intensity": 0, "raman_active": false, "kinetic_energy": "Al 39%, Si 32%, O 29%"}, {"frequency_cm-1": 703, "symmetry": "Bg", "relative_intensity": null, "raman_active": true, "kinetic_energy": "Al 48%, O 28%, Si 25%"}, {"frequency_cm-1": 722, "symmetry": "Ag", "relative_intensity": null, "raman_active": true, "kinetic_energy": "Al 42%, O 30%, Si 28%"}, {"frequency_cm-1": 725, "symmetry": "Au (∥ b)", "relative_intensity": 4, "raman_active": false, "kinetic_energy": "O 38%, Al 33%, Si 29%"}, {"frequency_cm-1": 727, "symmetry": "Bu (⊥ b)", "relative_intensity": 2, "raman_active": false, "kinetic_energy": "Al 41%, O 31%, Si 28%"}, {"frequency_cm-1": 733, "symmetry": "Bg", "relative_intensity": null, "raman_active": true, "kinetic_energy": "O 38%, Al 34%, Si 28%"}, {"frequency_cm-1": 737, "symmetry": "Ag", "relative_intensity": null, "raman_active": true, "kinetic_energy": "O 36%, Al 33%, Si 31%"}, {"frequency_cm-1": 754, "symmetry": "Bu (⊥ b)", "relative_intensity": 7, "raman_active": false, "kinetic_energy": "Al 37%, O 36%, Si 27%"}, {"frequency_cm-1": 759, "symmetry": "Au (∥ b)", "relative_intensity": 0, "raman_active": false, "kinetic_energy": "O 41%, Al 35%, Si 24%"}, {"frequency_cm-1": 763, "symmetry": "Ag", "relative_intensity": null, "raman_active": true, "kinetic_energy": "Al 40%, O 35%, Si 25%"}, {"frequency_cm-1": 778, "symmetry": "Bg", "relative_intensity": null, "raman_active": true, "kinetic_energy": "O 42%, Al 37%, Si 22%"}, {"frequency_cm-1": 935, "symmetry": "Bu (⊥ b)", "relative_intensity": 100, "raman_active": false, "kinetic_energy": "O 73%, Si 24%", "motion": "stretches Si–O"}, {"frequency_cm-1": 936, "symmetry": "Bg", "relative_intensity": null, "raman_active": true, "kinetic_energy": "O 72%, Si 26%", "motion": "stretches Si–O"}, {"frequency_cm-1": 937, "symmetry": "Ag", "relative_intensity": null, "raman_active": true, "kinetic_energy": "O 69%, Si 30%", "motion": "stretches Si–O"}, {"frequency_cm-1": 944, "symmetry": "Au (∥ b)", "relative_intensity": 81, "raman_active": false, "kinetic_energy": "O 70%, Si 28%", "motion": "stretches Si–O"}, {"frequency_cm-1": 946, "symmetry": "Bu (⊥ b)", "relative_intensity": 0, "raman_active": false, "kinetic_energy": "O 70%, Si 27%", "motion": "stretches Si–O"}, {"frequency_cm-1": 948, "symmetry": "Bg", "relative_intensity": null, "raman_active": true, "kinetic_energy": "O 68%, Si 29%", "motion": "stretches Si–O"}, {"frequency_cm-1": 953, "symmetry": "Au (∥ b)", "relative_intensity": 5, "raman_active": false, "kinetic_energy": "O 71%, Si 26%", "motion": "stretches Si–O"}, {"frequency_cm-1": 977, "symmetry": "Ag", "relative_intensity": null, "raman_active": true, "kinetic_energy": "O 78%, Si 17%", "motion": "stretches Si–O"}, {"frequency_cm-1": 992, "symmetry": "Au (∥ b)", "relative_intensity": 0, "raman_active": false, "kinetic_energy": "O 73%, Si 24%", "motion": "stretches Si–O"}, {"frequency_cm-1": 992, "symmetry": "Ag", "relative_intensity": null, "raman_active": true, "kinetic_energy": "O 76%, Si 20%", "motion": "stretches Si–O"}, {"frequency_cm-1": 998, "symmetry": "Bg", "relative_intensity": null, "raman_active": true, "kinetic_energy": "O 72%, Si 24%", "motion": "stretches Si–O"}, {"frequency_cm-1": 1000, "symmetry": "Ag", "relative_intensity": null, "raman_active": true, "kinetic_energy": "O 84%", "motion": "stretches Si–O"}, {"frequency_cm-1": 1011, "symmetry": "Bu (⊥ b)", "relative_intensity": 8, "raman_active": false, "kinetic_energy": "O 82%", "motion": "stretches Si–O"}, {"frequency_cm-1": 1012, "symmetry": "Ag", "relative_intensity": null, "raman_active": true, "kinetic_energy": "O 77%, Si 20%", "motion": "stretches Si–O"}, {"frequency_cm-1": 1012, "symmetry": "Bg", "relative_intensity": null, "raman_active": true, "kinetic_energy": "O 74%, Si 22%", "motion": "stretches Si–O"}, {"frequency_cm-1": 1013, "symmetry": "Au (∥ b)", "relative_intensity": 0, "raman_active": false, "kinetic_energy": "O 73%, Si 22%", "motion": "stretches Si–O"}, {"frequency_cm-1": 1015, "symmetry": "Bu (⊥ b)", "relative_intensity": 56, "raman_active": false, "kinetic_energy": "O 77%, Si 17%", "motion": "stretches Si–O"}, {"frequency_cm-1": 1016, "symmetry": "Ag", "relative_intensity": null, "raman_active": true, "kinetic_energy": "O 71%, Si 25%", "motion": "stretches Si–O"}, {"frequency_cm-1": 1021, "symmetry": "Bu (⊥ b)", "relative_intensity": 9, "raman_active": false, "kinetic_energy": "O 73%, Si 22%", "motion": "stretches Si–O"}, {"frequency_cm-1": 1026, "symmetry": "Bg", "relative_intensity": null, "raman_active": true, "kinetic_energy": "O 81%", "motion": "stretches Si–O"}, {"frequency_cm-1": 1030, "symmetry": "Au (∥ b)", "relative_intensity": 0, "raman_active": false, "kinetic_energy": "O 84%", "motion": "stretches Si–O"}, {"frequency_cm-1": 1033, "symmetry": "Ag", "relative_intensity": null, "raman_active": true, "kinetic_energy": "O 79%, Si 16%", "motion": "stretches Si–O"}, {"frequency_cm-1": 1034, "symmetry": "Au (∥ b)", "relative_intensity": 18, "raman_active": false, "kinetic_energy": "O 84%", "motion": "stretches Si–O"}, {"frequency_cm-1": 1038, "symmetry": "Bg", "relative_intensity": null, "raman_active": true, "kinetic_energy": "O 85%", "motion": "stretches Si–O"}, {"frequency_cm-1": 1039, "symmetry": "Bu (⊥ b)", "relative_intensity": 18, "raman_active": false, "kinetic_energy": "O 81%", "motion": "stretches Si–O"}, {"frequency_cm-1": 1059, "symmetry": "Ag", "relative_intensity": null, "raman_active": true, "kinetic_energy": "O 71%, Si 28%", "motion": "stretches Si–O"}, {"frequency_cm-1": 1064, "symmetry": "Bu (⊥ b)", "relative_intensity": 25, "raman_active": false, "kinetic_energy": "O 73%, Si 27%", "motion": "stretches Si–O"}, {"frequency_cm-1": 1076, "symmetry": "Bu (⊥ b)", "relative_intensity": 9, "raman_active": false, "kinetic_energy": "O 71%, Si 29%", "motion": "stretches Si–O"}, {"frequency_cm-1": 1078, "symmetry": "Bg", "relative_intensity": null, "raman_active": true, "kinetic_energy": "O 72%, Si 25%", "motion": "stretches Si–O"}, {"frequency_cm-1": 1084, "symmetry": "Au (∥ b)", "relative_intensity": 3, "raman_active": false, "kinetic_energy": "O 69%, Si 31%", "motion": "stretches Si–O"}, {"frequency_cm-1": 1094, "symmetry": "Au (∥ b)", "relative_intensity": 11, "raman_active": false, "kinetic_energy": "O 69%, Si 31%", "motion": "stretches Si–O"}, {"frequency_cm-1": 1102, "symmetry": "Bg", "relative_intensity": null, "raman_active": true, "kinetic_energy": "O 68%, Si 32%", "motion": "stretches Si–O"}]}, "structure": {"cell": {"a": 13.088, "b": 13, "c": 8.405, "beta": 99.95}, "sites": [["Sr", "8f", 0.1847, 0.2473, 0.202], ["Al", "8f", 0.0799, 0.3704, 0.5231], ["Al", "8f", 0.1332, 0.0728, 0.8863], ["Si", "8f", 0.0786, 0.1371, 0.5126], ["Si", "8f", 0.1416, 0.4237, 0.8992], ["O", "8f", 0.0461, 0.1319, 0.9948], ["O", "8f", 0.0545, 0.3742, 0.9923], ["O", "8f", 0.1078, 0.25, 0.4473], ["O", "8f", 0.1196, 0.0593, 0.3876], ["O", "8f", 0.1318, 0.4532, 0.3952], ["O", "8f", 0.1386, 0.1242, 0.6969], ["O", "8f", 0.1437, 0.3754, 0.7224], ["O", "8f", 0.2498, 0.3785, 0.0042]], "relaxed_in": "r²SCAN", "starting_structure": "a calculated one from the Materials Project"}, "ground_state": {"method": "r²SCAN", "program": "dft", "energy_above_hull_meV_per_atom": 9, "magnetic_order": "none"}, "notes_on_the_results": {"notes": ["The second strongest line, at 944 cm⁻¹, is 81% as strong as the strongest, so a small error could make them change places.", "The Born charges, as means over directions and each element's atoms, are 2.49 for Sr, 2.66 for Al, 3.03 for Si and −1.73 for O. A line's dipole needn't follow from the mean Born charges, since their principal values run from −2.60 to −1.13 for O.", "The remaining notes are on the crystal's structure and ground state.", "The crystal lies 9 meV per atom above another structure of this formula, one from OQMD in space group P2_1/c."]}, "run_times": {"this_property": ["r²SCAN DFPT Γ-point phonons, permittivity and Born charges with their ground state (52 atoms, 18 k-points, further k-points of its own for the field's response): 3.2 min on 16 vCPUs (AMD EPYC)."]}}